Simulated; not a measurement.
{"material": "amorphous SiO₂/largely crystalline HfO₂ with an oxide layer of 75% La and 25% Al", "family": "dipole layers between amorphous silica and largely crystalline hafnia", "design": {"dopant": "La", "codopant": "Al", "share": 25}, "added_cations_1e14_per_cm2": {"Al": 1.81, "La": 5.44}, "method": "Learned potentials made this structure. NEP89 quenched the two films, and PET-MAD relaxed them, and then, with every mass set to 25 u, melted the middle of the stack at 5000 K, held it at 3200 K for 4.5 ps, cooled it to 1400 K in 9 ps and then to 100 K, and relaxed it. r²SCAN at 500 eV (PAW, Γ point, dipole correction) then relaxed it for up to 12 steps, towards 0.12 eV/Å. Atoms tagged 0 stayed where the potentials put them, and those tagged 2 moved as one body. The undoped stacks' and crystalline oxides' values were calculated beforehand in the DFT code, with the same PAW files. A threshold shift is the vacuum step of a blank, which is the same stack with a layer of HfO₂, less this stack's.", "check_against_measurements": "This method missed its check: for six elements, differences between mean shifts were 0.32 V off, where 0.25 was allowed and predicting no change gives 0.44. That supports a large change's direction, and not its size. The other quantities are unchecked. Measured with Al alone, in other stacks: +40 mV for each 10¹⁴/cm² (Suarez-Segovia et al., IEEE Electron Device Letters), and +0.12 V for 0.56 nm of its oxide (Zheng et al., IEEE Transactions on Electron Devices, 2022).", "limits": "There is no silicon channel, gate metal or fixed charge, and the layer was put at the interface by hand. The potentials have no explicit long-range electrostatics. PET-MAD's energies favour large dipoles more than r²SCAN's do, so it probably exaggerates differences between layers. The slab's free faces can set its gap. The melt's height is fixed by an assumed volume for each oxide, which the added thickness mostly repeats.", "note": "This is one small glass. Its step scatters from glass to glass by 0.6 to 1.2 V, depending on the layer, so only the mean of many is a prediction. A state's shares are as the DFT code divides it among the atoms, and another division would give other shares.", "zero_of_the_shifts": "The blank only adds HfO₂ to HfO₂, which should shift nothing, yet its vacuum step lies 0.26 ± 0.05 V from that of the stack with no layer, for an unknown cause. So the zero of these shifts is unsure by about that much, and those from the blank were mostly more negative than the measured ones.", "threshold_shift_of_all_cells_V": {"mean": -0.486, "standard_error": 0.073, "cells": 128, "mean_from_the_stack_with_no_layer": -0.221}, "r2SCAN": {"vacuum_step_hafnia_less_silica_eV": -1.485, "slab_gap_eV": 4.38, "highest_filled_state_shares": {"Si": 0.02, "O": 0.95, "Hf": 0.03, "La": 0.01, "Al": 0.0}, "lowest_empty_state_shares": {"Si": 0.0, "O": 0.39, "Hf": 0.59, "La": 0.01, "Al": 0.0}, "threshold_shift_V": -0.49, "largest_force_left_eV_per_angstrom": 0.103, "dopants": {"Al": {"effective_coordination_number": 3.95, "oxygen_bond_angstrom": 1.764, "share_of_its_oxygens_on_Si": 0.5, "share_of_its_oxygens_on_Hf": 0.5}, "La": {"effective_coordination_number": 5.75, "oxygen_bond_angstrom": 2.469, "share_of_its_oxygens_on_Si": 0.44, "share_of_its_oxygens_on_Hf": 0.63}}, "Si_O_Si_bridges": 42, "oxygens_on_one_Si": 12, "O_O_bonds": 0}, "structure_from_the_learned_potentials": {"cell_angstrom": [10.5, 10.5, 30.0], "elements": "Si Si O O O Si O Si Si O O Si O O Si O O O O O O Si O O Si Si Si Si O O O Si O O O O Si O Si O O O O O Si O O O Si O O Si O Si O O Si O O O Si O Si O O O O O Si O Si O O O O Hf O Hf O Hf O O Hf O Hf Hf O O Hf O O O Hf O Hf O Hf O O O Hf O Hf O Hf Hf O Hf O O O O O O O O O O O O Hf O O O O Hf Hf O O Hf O O O Hf Hf Hf O Hf O O Hf O O O O O La O Al Al O La O O O O La O O La O La La O", "tags": "01101100010001111011011010111101100111011111110010010011101000001100010021211111222212222112121221111122111221211121212122121212122221222111221111111111111111111111", "positions_angstrom": [[5.265, 9.789, 6.535], [7.489, 5.812, 9.528], [0.486, 1.6, 15.062], [4.364, 3.748, 6.94], [8.558, 5.38, 10.653], [1.158, 5.774, 12.232], [2.082, 4.79, 7.59], [4.171, 7.804, 8.548], [0.012, 1.104, 7.262], [4.492, 7.659, 16.418], [4.382, 6.175, 8.268], [0.307, 8.926, 6.27], [2.952, 1.602, 7.745], [0.996, 9.611, 14.631], [10.164, 8.46, 11.429], [3.871, 4.036, 15.898], [7.546, 6.65, 13.162], [5.263, 8.869, 7.912], [9.003, 2.831, 10.936], [0.776, 9.618, 11.527], [6.665, 4.502, 9.06], [5.344, 7.492, 11.117], [1.784, 2.928, 9.477], [0.81, 10.486, 6.373], [1.666, 0.597, 14.534], [8.231, 9.89, 6.507], [9.544, 5.565, 16.056], [7.437, 8.239, 12.993], [2.388, 5.694, 11.171], [1.777, 1.027, 12.946], [0.596, 0.721, 8.76], [7.347, 5.221, 13.898], [7.754, 1.357, 12.904], [3.448, 6.298, 5.899], [4.139, 8.991, 5.609], [8.901, 8.805, 12.455], [2.21, 10.408, 11.81], [6.497, 6.906, 10.159], [2.056, 1.378, 9.078], [1.692, 5.912, 13.719], [9.408, 8.334, 10.037], [4.741, 6.342, 12.062], [6.137, 8.592, 12.036], [7.882, 3.994, 13.034], [9.733, 4.258, 10.584], [6.382, 2.856, 11.227], [1.498, 8.148, 5.479], [10.365, 4.466, 9.067], [7.782, 2.701, 12.038], [6.758, 9.815, 5.848], [2.825, 8.132, 7.69], [5.712, 3.513, 9.918], [8.307, 6.558, 8.36], [2.994, 7.885, 6.082], [4.19, 8.077, 10.137], [2.649, 0.584, 10.368], [3.794, 5.064, 11.635], [8.932, 0.849, 6.899], [0.283, 7.089, 11.893], [9.318, 9.075, 5.581], [3.603, 5.219, 7.16], [0.397, 2.699, 7.151], [4.455, 2.186, 7.546], [5.073, 0.924, 6.709], [4.412, 4.342, 10.335], [0.224, 4.508, 11.829], [5.297, 2.321, 8.945], [10.45, 8.149, 7.689], [1.056, 3.74, 8.26], [7.17, 9.173, 14.262], [9.045, 8.014, 8.518], [8.076, 9.159, 7.94], [2.105, 5.695, 24.461], [9.146, 2.576, 17.06], [9.101, 5.695, 24.458], [2.106, 8.617, 19.019], [7.072, 10.131, 18.608], [3.82, 5.766, 20.354], [1.374, 7.728, 17.454], [7.199, 0.466, 20.449], [9.094, 2.885, 24.517], [2.1, 0.444, 24.467], [0.352, 1.736, 24.095], [0.356, 0.483, 22.512], [9.054, 3.758, 18.767], [9.108, 9.574, 22.998], [9.106, 0.446, 24.469], [0.351, 3.209, 22.709], [3.853, 6.984, 24.093], [0.528, 9.852, 18.805], [5.061, 2.161, 14.599], [5.603, 8.134, 24.52], [5.601, 3.206, 19.29], [5.598, 0.444, 24.454], [3.988, 2.132, 16.539], [7.361, 0.477, 22.511], [2.104, 4.322, 22.99], [9.126, 4.644, 20.73], [2.116, 4.498, 20.872], [2.213, 1.695, 20.525], [7.388, 1.151, 17.275], [5.613, 9.733, 20.881], [9.098, 4.32, 22.992], [7.339, 5.731, 22.511], [0.342, 5.856, 20.383], [3.9, 0.515, 20.343], [0.554, 4.599, 18.83], [5.596, 4.324, 22.994], [2.105, 2.886, 24.518], [7.013, 7.566, 17.711], [2.103, 8.137, 24.519], [7.62, 2.104, 19.209], [2.152, 9.738, 20.855], [5.92, 2.702, 17.235], [7.358, 8.455, 22.708], [9.064, 10.198, 20.836], [5.598, 5.692, 24.472], [9.092, 5.542, 17.615], [3.841, 0.475, 22.506], [3.853, 4.4, 18.839], [5.604, 9.566, 22.99], [5.596, 2.885, 24.518], [2.11, 6.99, 20.19], [3.854, 8.451, 22.701], [4.965, 7.031, 19.347], [3.848, 1.735, 24.087], [2.007, 3.162, 19.159], [3.85, 3.199, 22.693], [5.659, 0.097, 16.478], [7.352, 6.984, 24.095], [0.356, 8.455, 22.698], [0.358, 5.732, 22.506], [7.346, 3.205, 22.699], [0.41, 0.56, 20.389], [0.356, 6.988, 24.089], [2.105, 9.572, 22.992], [3.857, 5.728, 22.509], [5.458, 8.869, 17.649], [1.857, 2.584, 17.201], [3.947, 1.867, 18.665], [7.349, 1.738, 24.089], [9.108, 8.134, 24.521], [3.826, 9.632, 18.728], [3.709, 4.015, 12.821], [5.503, 4.62, 20.871], [9.568, 7.27, 19.828], [5.699, 5.621, 16.832], [7.02, 4.619, 18.741], [0.308, 2.823, 16.3], [4.561, 3.81, 14.278], [0.145, 4.455, 15.722], [9.215, 0.08, 14.198], [10.459, 2.266, 19.498], [9.99, 7.077, 15.649], [8.076, 5.277, 15.338], [3.06, 0.656, 15.356], [1.927, 7.478, 15.258], [3.422, 9.64, 12.533], [5.541, 1.762, 20.684], [9.385, 8.346, 17.611], [5.819, 5.045, 14.39], [5.16, 0.033, 13.903], [7.289, 6.497, 20.15], [8.646, 10.413, 16.372]]}, "structure_after_r2SCAN": {"cell_angstrom": [10.5, 10.5, 30.0], "elements": "Si Si O O O Si O Si Si O O Si O O Si O O O O O O Si O O Si Si Si Si O O O Si O O O O Si O Si O O O O O Si O O O Si O O Si O Si O O Si O O O Si O Si O O O O O Si O Si O O O O Hf O Hf O Hf O O Hf O Hf Hf O O Hf O O O Hf O Hf O Hf O O O Hf O Hf O Hf Hf O Hf O O O O O O O O O O O O Hf O O O O Hf Hf O O Hf O O O Hf Hf Hf O Hf O O Hf O O O O O La O Al Al O La O O O O La O O La O La La O", "tags": "01101100010001111011011010111101100111011111110010010011101000001100010021211111222212222112121221111122111221211121212122121212122221222111221111111111111111111111", "positions_angstrom": [[5.265, 9.789, 6.535], [7.49, 5.814, 9.525], [0.441, 1.842, 15.047], [4.364, 3.748, 6.94], [8.556, 5.39, 10.653], [1.17, 5.889, 12.22], [2.082, 4.79, 7.59], [4.171, 7.804, 8.548], [0.012, 1.104, 7.262], [4.518, 7.954, 16.435], [4.382, 6.175, 8.268], [0.307, 8.926, 6.27], [2.952, 1.602, 7.745], [0.978, 9.846, 14.677], [10.16, 8.554, 11.42], [3.878, 4.266, 15.909], [7.584, 6.749, 13.071], [5.263, 8.869, 7.912], [9.026, 2.876, 11.012], [0.799, 9.682, 11.58], [6.665, 4.502, 9.06], [5.375, 7.538, 11.085], [1.785, 2.928, 9.471], [0.81, 10.486, 6.373], [1.633, 0.838, 14.54], [8.231, 9.89, 6.507], [9.53, 5.824, 16.05], [7.439, 8.344, 12.954], [2.406, 5.793, 11.163], [1.765, 1.177, 12.933], [0.596, 0.721, 8.76], [7.357, 5.362, 13.869], [7.689, 1.443, 12.954], [3.448, 6.298, 5.899], [4.139, 8.991, 5.609], [8.9, 8.934, 12.436], [2.214, 10.508, 11.854], [6.506, 6.936, 10.115], [2.056, 1.378, 9.078], [1.705, 6.132, 13.697], [9.417, 8.411, 10.02], [4.794, 6.371, 12.021], [6.155, 8.666, 11.975], [7.859, 4.077, 13.07], [9.757, 4.294, 10.605], [6.388, 2.918, 11.234], [1.498, 8.148, 5.479], [10.365, 4.466, 9.067], [7.772, 2.782, 12.072], [6.758, 9.815, 5.848], [2.825, 8.132, 7.69], [5.697, 3.528, 9.914], [8.307, 6.558, 8.36], [2.994, 7.885, 6.082], [4.191, 8.105, 10.13], [2.654, 0.613, 10.383], [3.797, 5.123, 11.618], [8.932, 0.849, 6.899], [0.24, 7.149, 11.832], [9.318, 9.075, 5.581], [3.603, 5.219, 7.16], [0.397, 2.699, 7.151], [4.455, 2.186, 7.546], [5.073, 0.924, 6.709], [4.388, 4.345, 10.334], [0.262, 4.59, 11.831], [5.297, 2.321, 8.945], [10.45, 8.149, 7.689], [1.056, 3.74, 8.26], [7.151, 9.236, 14.252], [9.045, 8.014, 8.518], [8.076, 9.159, 7.94], [2.041, 6.114, 24.513], [9.125, 2.868, 17.104], [9.037, 6.114, 24.51], [2.042, 8.993, 19.059], [7.001, 10.471, 18.672], [3.763, 6.147, 20.389], [1.367, 8.061, 17.494], [7.144, 0.845, 20.496], [9.03, 3.305, 24.569], [2.036, 0.864, 24.519], [0.288, 2.156, 24.147], [0.292, 0.902, 22.564], [9.017, 4.083, 18.792], [9.044, 9.993, 23.05], [9.042, 0.865, 24.521], [0.287, 3.628, 22.761], [3.789, 7.404, 24.145], [0.452, 10.195, 18.851], [5.086, 2.365, 14.657], [5.539, 8.554, 24.572], [5.541, 3.571, 19.334], [5.534, 0.864, 24.506], [3.977, 2.376, 16.572], [7.297, 0.897, 22.563], [2.04, 4.742, 23.042], [9.072, 5.012, 20.764], [2.06, 4.876, 20.915], [2.159, 2.067, 20.545], [7.34, 1.454, 17.321], [5.548, 10.13, 20.94], [9.034, 4.739, 23.044], [7.275, 6.15, 22.563], [0.3, 6.2, 20.426], [3.847, 0.886, 20.38], [0.505, 4.96, 18.862], [5.532, 4.744, 23.046], [2.041, 3.306, 24.57], [6.986, 7.876, 17.789], [2.039, 8.556, 24.571], [7.583, 2.458, 19.26], [2.091, 10.117, 20.901], [5.895, 3.011, 17.286], [7.294, 8.874, 22.76], [9.006, 10.584, 20.902], [5.534, 6.112, 24.524], [9.039, 5.837, 17.595], [3.777, 0.895, 22.558], [3.801, 4.775, 18.885], [5.54, 9.985, 23.042], [5.532, 3.304, 24.57], [2.047, 7.358, 20.219], [3.79, 8.87, 22.753], [4.898, 7.448, 19.413], [3.784, 2.155, 24.139], [1.959, 3.522, 19.174], [3.786, 3.618, 22.745], [5.588, 0.391, 16.546], [7.288, 7.403, 24.147], [0.292, 8.874, 22.75], [0.294, 6.151, 22.558], [7.282, 3.624, 22.751], [0.352, 0.921, 20.428], [0.292, 7.408, 24.141], [2.041, 9.992, 23.044], [3.793, 6.147, 22.562], [5.404, 9.147, 17.743], [1.803, 2.863, 17.24], [3.914, 2.224, 18.711], [7.285, 2.158, 24.141], [9.044, 8.554, 24.573], [3.764, 9.992, 18.768], [3.7, 4.124, 12.846], [5.449, 5.014, 20.911], [9.533, 7.6, 19.827], [5.776, 5.91, 16.79], [6.973, 4.96, 18.766], [0.274, 3.068, 16.299], [4.568, 3.998, 14.302], [0.135, 4.714, 15.74], [9.186, 0.204, 14.222], [10.411, 2.626, 19.546], [9.973, 7.339, 15.649], [8.085, 5.5, 15.306], [3.012, 0.937, 15.374], [1.906, 7.698, 15.29], [3.43, 9.779, 12.619], [5.486, 2.149, 20.736], [9.363, 8.619, 17.628], [5.829, 5.232, 14.38], [5.176, 0.22, 13.963], [7.242, 6.825, 20.18], [8.55, 10.683, 16.384]]}, "run_times": ["melt and quench of 2 cells with the learned potential PET-MAD, 64 runs (164 atoms): 2,437 to 4,564 s each on 4 vCPUs (AMD EPYC, Intel Xeon).", "r²SCAN relaxation, 128 runs (164 atoms): 139 to 1,220 s each on 16 vCPUs (AMD EPYC, Intel Xeon).", "HSE06 single point, 4 runs (164 atoms): 522 to 1,167 s each on 16 vCPUs (AMD EPYC, Intel Xeon)."]}